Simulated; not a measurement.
{"formula": "MgCd4Te5", "space_group": "R3m", "property": "spin–orbit splittings at the band edges", "method": {"name": "r²SCAN with spin–orbit coupling", "program": "dft", "known_error": "In our tests on 11 semiconductors with no atom heavier than tellurium, r²SCAN's split-off energies were typically 5% under the measured ones (in Carrier and Wei, arXiv:cond-mat/0403409), while its gaps are usually too narrow, and its spin splittings have had only one test against measurement (Sakano et al., arXiv:1205.3005)."}, "notes": ["The bands, and so the gap, were made self-consistent with spin–orbit coupling, with no atom moved.", "The remaining notes are on the crystal's structure and ground state.", "The gap in r²SCAN+rVV10 is typically 20 to 30% too narrow, by our tests.", "With spin–orbit coupling a gap in r²SCAN+rVV10 is usually too narrow, so it needn't be nearer the real one than the gap without."], "caution": "Some of these results are doubtful; see the notes after them.", "structure": {"cell": {"a": 4.601, "c": 56.287}, "sites": [["Mg", "3a", 0, 0, 0], ["Cd", "3a", 0, 0, 0.1998], ["Cd", "3a", 0, 0, 0.3991], ["Cd", "3a", 0, 0, 0.6001], ["Cd", "3a", 0, 0, 0.7995], ["Te", "3a", 0, 0, 0.1496], ["Te", "3a", 0, 0, 0.3488], ["Te", "3a", 0, 0, 0.5499], ["Te", "3a", 0, 0, 0.7493], ["Te", "3a", 0, 0, 0.9504]], "relaxed_in": "r²SCAN+rVV10", "starting_structure": "a calculated one from the Alexandria database"}, "values": {"r²SCAN_gap_without_the_coupling_eV": 1.44, "r²SCAN_gap_with_the_coupling_eV": 1.18, "valence_top_at": "Γ", "conduction_bottom_at": "Γ", "valence_spin_splitting_meV": 0, "valence_spin_splitting_coefficient_α_eV_Å": "under 0.05", "conduction_spin_splitting_meV": 0, "conduction_spin_splitting_coefficient_α_eV_Å": 0.11}, "ground_state": {"method": "r²SCAN+rVV10", "program": "dft", "energy_above_hull_meV_per_atom": 1, "magnetic_order": "none"}, "notes_on_the_results": {"notes": ["Without the coupling, the valence edge at Γ has three levels within 67 meV. With it, the second pair of levels there lies 55 meV lower than the first, and the third 245 meV lower. The closest fit to one threefold level has a split-off energy of 210 meV. That doesn't count as a value, since without the coupling another level lies only 167 meV beyond them, and may be among those pairs.", "Without the coupling, the conduction edge isn't a threefold level that lies clear of the other bands, so it gets no split-off energy.", "Spins at the valence edge: the band's two branches lie within 1 meV of each other. Near Γ they have no splitting that is linear in k, or one with a coefficient under 0.05 eV Å.", "Spins at the conduction edge: the band's two branches lie within 1 meV of each other. Near Γ they part by 2αk, with a linear coefficient α of 0.11 eV Å across [0 0 1] and next to nothing along it. The spins circle round the point at right angles to k, in Rashba's pattern. Their component along any one axis makes up at most 50% of their squared length, with each direction of k weighted by its splitting squared. By the same measure, Rashba's pattern makes up 100%."]}, "run_times": {"this_property": ["r²SCAN single point, 2 runs (10 atoms): 10 s (25 k-points) and 19 s (128 k-points) on 4 vCPUs (AMD EPYC).", "r²SCAN single point with band energies, 2 runs (10 atoms, 25 k-points): 15 s (bands at 7 k-points) and 26 s (bands at 35 k-points) on 4 vCPUs (AMD EPYC).", "r²SCAN+SOC single point with band energies (10 atoms, 25 k-points, with a search for the band edges over many further k-points): 40 s on 16 vCPUs (AMD EPYC).", "Together these used 15 vCPU-minutes."]}}